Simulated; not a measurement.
{"formula": "Cu2OCl2", "space_group": "Fddd", "property": "infrared spectrum", "method": {"name": "r²SCAN, from the harmonic vibrations at Γ and the Born charges, with those charges from Berry phases, and with the electronic permittivity in HSE06", "program": "dft", "known_error": "In our tests of r²SCAN on 200 measured infrared and Raman lines of 41 crystals, half of the frequencies were within 1.6% and nine in ten within 7%, soft ones worst, but no intensity was compared with a measurement; none of those tests was on a magnet."}, "notes": ["In our tests HSE06's electronic permittivity was 5% below the measured one in MnO, and 7 to 25% below PBEsol+U's in four oxides.", "Only a few kinds of bond are examined in naming a mode's motion, so it may also stretch others.", "The magnetic order has less symmetry than the atoms, and the modes are averaged over its domains, so any splitting that it causes is left out.", "The lines are at their harmonic, transverse frequencies. Stability away from Γ wasn't calculated. Intensities are areas, averaged over directions and for a mole of the formula as it's written. A relative one has the largest as 100, and is null where symmetry forbids the line. Brackets give the direction of the field that is absorbed. Only the main shares of the kinetic energy are given.", "The remaining notes are on the crystal's structure and ground state.", "r²SCAN can choose the wrong magnetic order, or give one to a crystal that really has none."], "caution": "The crystal's structure or ground state is in some doubt; see the notes after the results.", "values": {"infrared_active_lines": 14, "strongest_line_cm-1": 531, "its_intensity_km_per_mol": 268, "total_intensity_km_per_mol": 950, "highest_polar_longitudinal_frequency_cm-1": 585, "lines": [{"frequency_cm-1": 57, "symmetry": "B3u (∥ a)", "relative_intensity": 2, "raman_active": false, "kinetic_energy": "Cl 81%"}, {"frequency_cm-1": 88, "symmetry": "B2u (∥ b)", "relative_intensity": 0, "raman_active": false, "kinetic_energy": "Cl 75%, Cu 23%"}, {"frequency_cm-1": 94, "symmetry": "B1u (∥ c)", "relative_intensity": 0, "raman_active": false, "kinetic_energy": "Cu 100%"}, {"frequency_cm-1": 110, "symmetry": "B3u (∥ a)", "relative_intensity": 5, "raman_active": false, "kinetic_energy": "Cu 72%, Cl 28%"}, {"frequency_cm-1": 116, "symmetry": "B2u (∥ b)", "relative_intensity": 2, "raman_active": false, "kinetic_energy": "Cu 69%, Cl 31%"}, {"frequency_cm-1": 117, "symmetry": "B3g", "relative_intensity": null, "raman_active": true, "kinetic_energy": "Cl 100%"}, {"frequency_cm-1": 131, "symmetry": "B2g", "relative_intensity": null, "raman_active": true, "kinetic_energy": "Cl 100%"}, {"frequency_cm-1": 136, "symmetry": "Au", "relative_intensity": null, "raman_active": false, "kinetic_energy": "Cu 93%"}, {"frequency_cm-1": 146, "symmetry": "Au", "relative_intensity": null, "raman_active": false, "kinetic_energy": "Cu 55%, Cl 45%"}, {"frequency_cm-1": 186, "symmetry": "B3g", "relative_intensity": null, "raman_active": true, "kinetic_energy": "Cl 92%"}, {"frequency_cm-1": 189, "symmetry": "B3u (∥ a)", "relative_intensity": 0, "raman_active": false, "kinetic_energy": "Cu 90%"}, {"frequency_cm-1": 193, "symmetry": "B2u (∥ b)", "relative_intensity": 0, "raman_active": false, "kinetic_energy": "Cu 87%"}, {"frequency_cm-1": 200, "symmetry": "B2g", "relative_intensity": null, "raman_active": true, "kinetic_energy": "Cl 93%"}, {"frequency_cm-1": 201, "symmetry": "B1u (∥ c)", "relative_intensity": 10, "raman_active": false, "kinetic_energy": "Cu 74%, Cl 21%"}, {"frequency_cm-1": 233, "symmetry": "B1g", "relative_intensity": null, "raman_active": true, "kinetic_energy": "Cl 94%"}, {"frequency_cm-1": 251, "symmetry": "Ag", "relative_intensity": null, "raman_active": true, "kinetic_energy": "Cl 100%"}, {"frequency_cm-1": 284, "symmetry": "B3u (∥ a)", "relative_intensity": 38, "raman_active": false, "kinetic_energy": "Cl 52%, Cu 48%"}, {"frequency_cm-1": 290, "symmetry": "B2u (∥ b)", "relative_intensity": 46, "raman_active": false, "kinetic_energy": "Cl 51%, Cu 48%"}, {"frequency_cm-1": 309, "symmetry": "Au", "relative_intensity": null, "raman_active": false, "kinetic_energy": "Cu 99%"}, {"frequency_cm-1": 328, "symmetry": "Au", "relative_intensity": null, "raman_active": false, "kinetic_energy": "Cu 53%, Cl 47%"}, {"frequency_cm-1": 328, "symmetry": "B1u (∥ c)", "relative_intensity": 24, "raman_active": false, "kinetic_energy": "Cu 55%, Cl 45%"}, {"frequency_cm-1": 399, "symmetry": "B3g", "relative_intensity": null, "raman_active": true, "kinetic_energy": "O 92%", "motion": "stretches Cu–O"}, {"frequency_cm-1": 462, "symmetry": "B2g", "relative_intensity": null, "raman_active": true, "kinetic_energy": "O 93%", "motion": "stretches Cu–O"}, {"frequency_cm-1": 467, "symmetry": "B3u (∥ a)", "relative_intensity": 55, "raman_active": false, "kinetic_energy": "O 82%, Cu 17%", "motion": "stretches Cu–O"}, {"frequency_cm-1": 505, "symmetry": "B1g", "relative_intensity": null, "raman_active": true, "kinetic_energy": "O 94%", "motion": "stretches Cu–O"}, {"frequency_cm-1": 531, "symmetry": "B2u (∥ b)", "relative_intensity": 100, "raman_active": false, "kinetic_energy": "O 85%", "motion": "stretches Cu–O"}, {"frequency_cm-1": 560, "symmetry": "B1u (∥ c)", "relative_intensity": 71, "raman_active": false, "kinetic_energy": "O 88%", "motion": "stretches Cu–O"}]}, "structure": {"origin_choice": 2, "cell": {"a": 7.67, "b": 9.472, "c": 9.712}, "sites": [["Cu", "16c", 0, 0, 0], ["O", "8a", 0.125, 0.125, 0.125], ["Cl", "16g", 0.125, 0.125, 0.4223]], "relaxed_in": "r²SCAN", "starting_structure": "a measured one from the Crystallography Open Database"}, "ground_state": {"method": "r²SCAN", "program": "dft", "energy_above_hull_meV_per_atom": 5, "magnetic_order": "antiferromagnetic"}, "notes_on_the_results": {"notes": ["By symmetry, the optical modes are Ag + 2B1g + 3B2g + 3B3g, seen in Raman spectra alone; 4B1u + 5B2u + 5B3u, seen in infrared spectra alone; and 4Au, seen in neither.", "The Born charges, as means over directions and each element's atoms, are 1.70 for Cu, −1.58 for O and −0.90 for Cl. A line's dipole needn't follow from the mean Born charges, since their principal values run from 0.82 to 2.65 for Cu and from −1.40 to −0.42 for Cl.", "The remaining notes are on the crystal's structure and ground state.", "Without a U, the gap in r²SCAN of a compound with moments on an open d shell can be several times too narrow."]}, "run_times": {"this_property": ["r²SCAN finite-difference Γ-point phonons with their ground state (20 atoms, 72 k-points, spin-polarised): 6.7 min on 16 vCPUs (AMD EPYC).", "r²SCAN single point with Berry-phase polarisation, 17 runs (20 atoms, 180 k-points, spin-polarised): 20 to 74 s each on 16 vCPUs (AMD EPYC), summing to 18 min.", "HSE06 single point (20 atoms, 32 k-points, spin-polarised): 73 s on 16 vCPUs (AMD EPYC).", "HSE06 DFPT permittivity and Born charges with their ground state (20 atoms, 32 k-points, further k-points of its own for the field's response, spin-polarised): 6.2 min on 32 vCPUs (AMD EPYC).", "Together these used 10 vCPU-hours."]}}